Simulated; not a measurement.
{"material": "ZrSe₂ on Mo₀.₇₅W₀.₂₅S₂", "family": "stacked monolayers of transition-metal dichalcogenides", "design": {"first": "Mo0.75W0.25S2", "second": "ZrSe2"}, "what": "The band offsets of one monolayer on another. The barrier for an electron is the second sheet's conduction edge less the first's, and for a hole the first's valence edge less the second's. Where a sheet's two faces are of different elements, the one named last faces the other sheet. A polar sheet's free structure may be given either way up. No sheet's stability was tested. Structures are Cartesian, in Å.", "method": "Each free sheet is relaxed in r²SCAN+rVV10 within its structure type, after a rough relaxation in PBEsol. Its band edges against the vacuum are HSE06's, with r²SCAN's shift by spin–orbit coupling. A slightly strained common cell, relaxed in r²SCAN+rVV10, adds the dipole that joining makes. It stands for a twisted or incommensurate stack, on which the spacing and binding depend. The sheets' mixing of states and screening of each other are left out, as are excitons, and an alloy is one ordered cell. All is in VASP, without spin polarisation.", "check_against_measurements": {"summary": "Five measured barriers for electrons, all between dichalcogenides of Mo, W or Pt, were missed by 0.07 eV on average, and the difference between two that share a sheet by 0.13 eV, against 0.29 for predicting no change. Three are differences of excitons' energies that neglect their binding, so are probably too small (Baranowski 2017, Catanzaro 2023, Zhao 2024), one is converted from a valence offset (Li 2021, with Goryca 2019's gaps), and the only one from tunnelling spectra was missed by 0.26 eV (Zhang 2025). No polar sheet, no sheet of Zr, Hf or Pd, and no gap or binding energy was checked.", "properties": {"barrier for electrons": {"bar": "missed, with only five measured junctions and four independent changes, where it asks for six of each (their error in a change was 0.13 eV, against 0.29 for predicting none)", "least_change_taken_as_resolved": "0.3 eV"}}, "failed": {"barrier for holes": "an error in a change of 1.12 eV, against a bar of 0.35 and 1.07 for predicting no change, mostly through three doubtful measurements among nine"}}, "caution": "Some of these results are doubtful; see the notes after them.", "first": {"name": "Mo0.75W0.25S2", "formula": "Mo3WS8", "structure_type": "trigonal prisms, with the metals ordered in a 2×2 cell", "edges_against_the_facing_vacuum_eV": {"r2SCAN": {"valence": -6.063, "conduction": -4.268}, "HSE06": {"valence": -6.303, "conduction": -4.122}, "HSE06_with_spin_orbit_shift": {"valence": -6.196, "conduction": -4.132}}, "edges_in_this_cell's_zone": ["K", "K"], "gap_eV": 2.064, "least_direct_gap_eV": 2.064, "vacuum_rise_from_far_to_facing_side_eV": 0.0, "before_relaxing": {"symbols": ["S", "Mo", "S", "S", "Mo", "S", "S", "Mo", "S", "S", "W", "S"], "cell": [[6.3142, 0.0, 0.0], [-3.1571, 5.468258, 0.0], [0.0, 0.0, 17.153204]], "positions": [[-0.0, 1.822753, 7.0], [0.0, 0.0, 8.576602], [-0.0, 1.822753, 10.153204], [-1.57855, 4.556881, 7.0], [-1.57855, 2.734129, 8.576602], [-1.57855, 4.556881, 10.153204], [3.1571, 1.822753, 7.0], [3.1571, 0.0, 8.576602], [3.1571, 1.822753, 10.153204], [1.57855, 4.556881, 7.0], [1.57855, 2.734129, 8.576602], [1.57855, 4.556881, 10.153204]]}, "relaxed": {"symbols": ["S", "Mo", "S", "S", "Mo", "S", "S", "Mo", "S", "S", "W", "S"], "cell": [[6.349669, 0.0, 0.0], [-3.174834, 5.498974, 0.0], [0.0, 0.0, 17.115936]], "positions": [[0.002438, 1.834399, 7.001207], [-3.170105, 5.496244, 8.557968], [0.002438, 1.834399, 10.114729], [-1.587417, 4.582479, 7.0], [-1.587417, 2.754948, 8.557968], [-1.587417, 4.582479, 10.115936], [3.172396, 1.834399, 7.001207], [-0.00473, 5.496244, 8.557968], [3.172396, 1.834399, 10.114729], [1.587417, 4.579663, 7.001207], [1.587417, 2.749487, 8.557968], [1.587417, 4.579663, 10.114729]]}}, "second": {"name": "ZrSe2", "formula": "ZrSe2", "structure_type": "octahedra, like CdI₂", "edges_against_the_facing_vacuum_eV": {"r2SCAN": {"valence": -5.984, "conduction": -5.126}, "HSE06": {"valence": -6.212, "conduction": -4.981}, "HSE06_with_spin_orbit_shift": {"valence": -6.053, "conduction": -4.978}}, "edges_in_this_cell's_zone": ["Γ", "M"], "gap_eV": 1.075, "least_direct_gap_eV": 1.757, "vacuum_rise_from_far_to_facing_side_eV": -0.0, "before_relaxing": {"symbols": ["Se", "Zr", "Se"], "cell": [[3.8896, 0.0, 0.0], [-1.9448, 3.368492, 0.0], [0.0, 0.0, 17.069465]], "positions": [[0.0, 2.245662, 7.0], [0.0, 0.0, 8.534733], [1.9448, 1.122831, 10.069465]]}, "relaxed": {"symbols": ["Se", "Zr", "Se"], "cell": [[3.796468, 0.0, 0.0], [-1.898234, 3.287837, 0.0], [0.0, 0.0, 17.132523]], "positions": [[-0.0, 2.191892, 7.0], [-0.0, 0.0, 8.566262], [1.898234, 1.095946, 10.132523]]}}, "alignment": "type I, with both carriers lowest in ZrSe₂", "barriers_from_first_into_second_eV": {"electron": -0.817, "hole": -0.172}, "stack": {"principal_strains": [[-0.0074, -0.0074], [0.0076, 0.0076]], "spacing_A": 3.411, "rigid_binding_meV_per_A2": 15.59, "rise_of_second_sheet_by_the_dipole_eV": 0.029, "before_relaxing": {"symbols": ["S", "Mo", "S", "S", "Mo", "S", "S", "Mo", "S", "S", "W", "S", "S", "Mo", "S", "S", "Mo", "S", "S", "Mo", "S", "S", "W", "S", "S", "Mo", "S", "S", "Mo", "S", "S", "Mo", "S", "S", "W", "S", "S", "Mo", "S", "S", "Mo", "S", "S", "Mo", "S", "S", "W", "S", "S", "Mo", "S", "S", "Mo", "S", "S", "Mo", "S", "S", "W", "S", "S", "Mo", "S", "S", "Mo", "S", "S", "Mo", "S", "S", "W", "S", "S", "Mo", "S", "S", "Mo", "S", "S", "Mo", "S", "S", "W", "S", "Se", "Zr", "Se", "Se", "Zr", "Se", "Se", "Zr", "Se", "Se", "Zr", "Se", "Se", "Zr", "Se", "Se", "Zr", "Se", "Se", "Zr", "Se", "Se", "Zr", "Se", "Se", "Zr", "Se", "Se", "Zr", "Se", "Se", "Zr", "Se", "Se", "Zr", "Se", "Se", "Zr", "Se", "Se", "Zr", "Se", "Se", "Zr", "Se", "Se", "Zr", "Se", "Se", "Zr", "Se", "Se", "Zr", "Se", "Se", "Zr", "Se"], "cell": [[16.674504, 0.0, 0.0], [8.337252, 14.440544, 0.0], [0.0, 0.0, 23.587459]], "positions": [[15.482554, 10.999679, 7.001207], [20.24229, 10.31365, 8.557968], [15.482554, 10.999679, 10.114729], [18.461059, 9.970852, 7.0], [17.27357, 11.342045, 8.557968], [18.461059, 9.970852, 10.115936], [13.10414, 8.939913, 7.001207], [17.867315, 8.256862, 8.557968], [13.10414, 8.939913, 10.114729], [16.077157, 7.91003, 7.001207], [14.88795, 9.283207, 8.557968], [16.077157, 7.91003, 10.114729], [21.437734, 8.936744, 7.001207], [9.522966, 8.250715, 8.557968], [21.437734, 8.936744, 10.114729], [7.741734, 7.907917, 7.0], [6.554246, 9.27911, 8.557968], [7.741734, 7.907917, 10.115936], [19.059321, 6.876978, 7.001207], [7.147991, 6.193927, 8.557968], [19.059321, 6.876978, 10.114729], [5.357833, 5.847095, 7.001207], [4.168626, 7.220273, 8.557968], [5.357833, 5.847095, 10.114729], [10.71841, 6.87381, 7.001207], [15.478146, 6.18778, 8.557968], [10.71841, 6.87381, 10.114729], [13.696915, 5.844982, 7.0], [12.509426, 7.216175, 8.557968], [13.696915, 5.844982, 10.115936], [8.339996, 4.814043, 7.001207], [13.103172, 4.130992, 8.557968], [8.339996, 4.814043, 10.114729], [11.313013, 3.78416, 7.001207], [10.123806, 5.157338, 8.557968], [11.313013, 3.78416, 10.114729], [16.67359, 4.810875, 7.001207], [4.758822, 4.124845, 8.557968], [16.67359, 4.810875, 10.114729], [2.97759, 3.782047, 7.0], [18.464607, 5.15324, 8.557968], [2.97759, 3.782047, 10.115936], [14.295177, 2.751108, 7.001207], [2.383847, 2.068057, 8.557968], [14.295177, 2.751108, 10.114729], [17.268193, 1.721225, 7.001207], [16.078987, 3.094403, 8.557968], [17.268193, 1.721225, 10.114729], [5.954266, 2.74794, 7.001207], [10.714002, 2.06191, 8.557968], [5.954266, 2.74794, 10.114729], [8.932771, 1.719112, 7.0], [7.745282, 3.090305, 8.557968], [8.932771, 1.719112, 10.115936], [3.575852, 0.688173, 7.001207], [8.339028, 0.005122, 8.557968], [3.575852, 0.688173, 10.114729], [14.886121, 14.098835, 7.001207], [5.359662, 1.031468, 8.557968], [14.886121, 14.098835, 10.114729], [11.909446, 0.685005, 7.001207], [25.006434, 14.43952, 8.557968], [11.909446, 0.685005, 10.114729], [23.225203, 14.096722, 7.0], [13.700463, 1.02737, 8.557968], [23.225203, 14.096722, 10.115936], [17.868284, 13.065783, 7.001207], [22.631459, 12.382732, 8.557968], [17.868284, 13.065783, 10.114729], [20.841301, 12.0359, 7.001207], [19.652094, 13.409077, 8.557968], [20.841301, 12.0359, 10.114729], [9.527373, 13.062614, 7.001207], [14.28711, 12.376585, 8.557968], [9.527373, 13.062614, 10.114729], [12.505878, 12.033787, 7.0], [11.31839, 13.40498, 8.557968], [12.505878, 12.033787, 10.115936], [7.14896, 11.002848, 7.001207], [11.912135, 10.319797, 8.557968], [7.14896, 11.002848, 10.114729], [10.121977, 9.972965, 7.001207], [8.93277, 11.346142, 8.557968], [10.121977, 9.972965, 10.114729], [20.494926, 11.317086, 16.587459], [21.811334, 13.090487, 15.021197], [19.61732, 13.34383, 13.454936], [20.056123, 7.516943, 16.587459], [21.372532, 9.290344, 15.021197], [19.178518, 9.543686, 13.454936], [16.984504, 9.797029, 16.587459], [18.300912, 11.57043, 15.021197], [16.106898, 11.823772, 13.454936], [16.545701, 5.996886, 16.587459], [17.86211, 7.770287, 15.021197], [15.668096, 8.023629, 13.454936], [16.106898, 2.196743, 16.587459], [17.423307, 3.970143, 15.021197], [15.229293, 4.223486, 13.454936], [13.912884, 12.077115, 16.587459], [15.229293, 13.850516, 15.021197], [13.035279, 14.103858, 13.454936], [13.474082, 8.276972, 16.587459], [14.79049, 10.050373, 15.021197], [12.596476, 10.303715, 13.454936], [13.035279, 4.476829, 16.587459], [14.351688, 6.250229, 15.021197], [12.157674, 6.503572, 13.454936], [12.596476, 0.676685, 16.587459], [13.912885, 2.450086, 15.021197], [11.718871, 2.703429, 13.454936], [10.402462, 10.557058, 16.587459], [11.718871, 12.330459, 15.021197], [9.524857, 12.583801, 13.454936], [9.96366, 6.756914, 16.587459], [11.280068, 8.530315, 15.021197], [9.086054, 8.783658, 13.454936], [9.524857, 2.956771, 16.587459], [10.841266, 4.730172, 15.021197], [8.647252, 4.983515, 13.454936], [17.423306, 13.597172, 16.587459], [10.402463, 0.930029, 15.021197], [8.208449, 1.183371, 13.454936], [6.89204, 9.037, 16.587459], [8.208449, 10.810401, 15.021197], [22.688939, 11.063744, 13.454936], [6.453238, 5.236857, 16.587459], [7.769646, 7.010258, 15.021197], [5.575632, 7.263601, 13.454936], [6.014435, 1.436714, 16.587459], [7.330844, 3.210115, 15.021197], [5.13683, 3.463457, 13.454936], [2.942816, 3.7168, 16.587459], [4.259225, 5.490201, 15.021197], [18.739715, 5.743543, 13.454936], [10.841265, 14.357201, 16.587459], [3.820422, 1.690057, 15.021197], [1.626408, 1.9434, 13.454936], [24.005347, 12.837144, 16.587459], [0.31, 0.17, 15.021197], [14.79049, 0.423343, 13.454936]]}, "relaxed": {"symbols": ["S", "Mo", "S", "S", "Mo", "S", "S", "Mo", "S", "S", "W", "S", "S", "Mo", "S", "S", "Mo", "S", "S", "Mo", "S", "S", "W", "S", "S", "Mo", "S", "S", "Mo", "S", "S", "Mo", "S", "S", "W", "S", "S", "Mo", "S", "S", "Mo", "S", "S", "Mo", "S", "S", "W", "S", "S", "Mo", "S", "S", "Mo", "S", "S", "Mo", "S", "S", "W", "S", "S", "Mo", "S", "S", "Mo", "S", "S", "Mo", "S", "S", "W", "S", "S", "Mo", "S", "S", "Mo", "S", "S", "Mo", "S", "S", "W", "S", "Se", "Zr", "Se", "Se", "Zr", "Se", "Se", "Zr", "Se", "Se", "Zr", "Se", "Se", "Zr", "Se", "Se", "Zr", "Se", "Se", "Zr", "Se", "Se", "Zr", "Se", "Se", "Zr", "Se", "Se", "Zr", "Se", "Se", "Zr", "Se", "Se", "Zr", "Se", "Se", "Zr", "Se", "Se", "Zr", "Se", "Se", "Zr", "Se", "Se", "Zr", "Se", "Se", "Zr", "Se", "Se", "Zr", "Se", "Se", "Zr", "Se"], "cell": [[16.674504, 0.0, 0.0], [8.337252, 14.440544, 0.0], [0.0, 0.0, 23.655883]], "positions": [[15.482251, 10.999818, 7.002487], [20.242231, 10.314106, 8.56818], [15.480966, 10.996799, 10.129328], [18.460315, 9.972257, 7.000878], [17.271864, 11.343578, 8.566664], [18.456626, 9.972559, 10.128473], [13.101999, 8.938875, 7.003476], [17.868276, 8.257263, 8.563738], [13.104716, 8.936223, 10.134978], [16.078342, 7.909819, 7.000914], [14.887121, 9.282183, 8.56474], [16.08035, 7.909186, 10.122602], [21.437338, 8.937071, 7.003889], [9.522774, 8.251661, 8.569528], [21.43725, 8.938254, 10.136635], [7.742545, 7.909067, 7.002674], [6.553987, 9.279018, 8.568796], [7.740405, 7.907173, 10.136602], [19.060449, 6.876187, 7.002743], [7.14672, 6.193908, 8.566046], [19.060043, 6.880943, 10.131474], [5.357704, 5.846961, 7.003272], [20.8441, 7.220555, 8.568135], [5.357887, 5.842984, 10.134004], [10.718928, 6.874777, 7.003672], [15.479215, 6.187095, 8.566691], [10.715464, 6.875523, 10.13536], [13.696662, 5.845787, 7.002694], [12.508795, 7.215536, 8.569588], [13.698318, 5.84477, 10.137056], [8.338986, 4.814207, 7.0], [13.10334, 4.131021, 8.568925], [8.336665, 4.812659, 10.121945], [11.31386, 3.783213, 7.002582], [10.123196, 5.158188, 8.565388], [11.312527, 3.787228, 10.130611], [16.674422, 4.811572, 7.002708], [4.759023, 4.123776, 8.568607], [16.676076, 4.813197, 10.135004], [2.977632, 3.781019, 7.003404], [18.465234, 5.153987, 8.568955], [2.977634, 3.781794, 10.14017], [14.293578, 2.751683, 7.003708], [2.382615, 2.0683, 8.568821], [14.293265, 2.748989, 10.135784], [17.267588, 1.721715, 7.002724], [16.077754, 3.095441, 8.56866], [17.264667, 1.7194, 10.13031], [5.952712, 2.747825, 7.002624], [10.715983, 2.062718, 8.567015], [5.957781, 2.745671, 10.130284], [8.932798, 1.718086, 7.001018], [7.745271, 3.089733, 8.563376], [8.936998, 1.72189, 10.129349], [3.575762, 0.689082, 7.003684], [8.339302, 0.005168, 8.568851], [3.572574, 0.69016, 10.134705], [14.887328, 14.097766, 7.003867], [5.359656, 1.030231, 8.56858], [14.888091, 14.098207, 10.136494], [11.910814, 0.68544, 7.003941], [25.005947, 14.439935, 8.563647], [11.910772, 0.686137, 10.137328], [23.225286, 14.095817, 7.000675], [13.700201, 1.027062, 8.568034], [23.226095, 14.092535, 10.127781], [17.868014, 13.067115, 7.004216], [22.631267, 12.380402, 8.566389], [17.866265, 13.066529, 10.137403], [20.841228, 12.035293, 7.003044], [19.652434, 13.409266, 8.570293], [20.841976, 12.034129, 10.136458], [9.528457, 13.064204, 7.000735], [14.286997, 12.376523, 8.568622], [9.527241, 13.066923, 10.123178], [12.506217, 12.033632, 7.001792], [11.319257, 13.406232, 8.566753], [12.505662, 12.034642, 10.136653], [7.148987, 11.001062, 7.002643], [11.912754, 10.319683, 8.569387], [7.152973, 11.00282, 10.130394], [10.122492, 9.972545, 7.003936], [8.934679, 11.34629, 8.565614], [10.124468, 9.974442, 10.136522], [20.494833, 11.317865, 16.655062], [21.811056, 13.089331, 15.098003], [19.617941, 13.344272, 13.538982], [20.055789, 7.516429, 16.654511], [21.372601, 9.291071, 15.099359], [19.18183, 9.541945, 13.546291], [16.984406, 9.797239, 16.654149], [18.300101, 11.570471, 15.097626], [16.109723, 11.827192, 13.544384], [16.546181, 5.99626, 16.654372], [17.861569, 7.77002, 15.097381], [15.664703, 8.024896, 13.550696], [16.107723, 2.196709, 16.654409], [17.423568, 3.970116, 15.09802], [15.228312, 4.22348, 13.540111], [13.91227, 12.076937, 16.654772], [15.228826, 13.849756, 15.099689], [13.03572, 14.102891, 13.540797], [13.473047, 8.277458, 16.65463], [14.789355, 10.04946, 15.09784], [12.595635, 10.304834, 13.540616], [13.035679, 4.477079, 16.655206], [14.351423, 6.249386, 15.097525], [12.158291, 6.503543, 13.540949], [12.595769, 0.676186, 16.65467], [13.913127, 2.449527, 15.099641], [11.720412, 2.700697, 13.543194], [10.403005, 10.556491, 16.654864], [11.718356, 12.330813, 15.099228], [9.524928, 12.579703, 13.549717], [9.963855, 6.757769, 16.654447], [11.279519, 8.529408, 15.09802], [9.086139, 8.782681, 13.540081], [9.525236, 2.956251, 16.654023], [10.841366, 4.730238, 15.09895], [8.650238, 4.984856, 13.551255], [17.423871, 13.596609, 16.654438], [10.402445, 0.929837, 15.09715], [8.204923, 1.181061, 13.545162], [6.892656, 9.036856, 16.654878], [8.208991, 10.809448, 15.099013], [22.685547, 11.064168, 13.542947], [6.45233, 5.236791, 16.65436], [7.768418, 7.010222, 15.097933], [5.575547, 7.265525, 13.540574], [6.01454, 1.437193, 16.655883], [7.330187, 3.209605, 15.097792], [5.133782, 3.466464, 13.54319], [2.942958, 3.717096, 16.654787], [4.258936, 5.490032, 15.097744], [18.738483, 5.740532, 13.542113], [10.841512, 14.358106, 16.654503], [3.820774, 1.690571, 15.09857], [1.63106, 1.944282, 13.543327], [24.005205, 12.83757, 16.65376], [0.310087, 0.170014, 15.096807], [14.790719, 0.427374, 13.546851]]}}, "notes_on_the_results": {"warnings": ["One barrier is too near zero for this method to settle the type of alignment."]}, "run_times": ["r²SCAN+rVV10 relaxation of a free sheet in VASP, on 5×5 k-points (12 atoms): 1,232 s on 16 vCPUs (AMD EPYC).", "r²SCAN and HSE06 bands of a free sheet in VASP, on 6×6 k-points (12 atoms): 206 s on 60 vCPUs (Intel Xeon).", "r²SCAN bands of a free sheet with spin–orbit coupling in VASP, on 6×6 k-points (12 atoms): 203 s on 60 vCPUs (Intel Xeon).", "r²SCAN+rVV10 relaxation of a free sheet in VASP, on 8×8 k-points (3 atoms): 303 s on 16 vCPUs (Intel Xeon).", "r²SCAN and HSE06 bands of a free sheet in VASP, on 12×12 k-points (3 atoms): 206 s on 16 vCPUs (AMD EPYC).", "r²SCAN bands of a free sheet with spin–orbit coupling in VASP, on 24×24 k-points (3 atoms): 168 s on 16 vCPUs (AMD EPYC).", "r²SCAN+rVV10 search for the stack's spacing in VASP, on 2×2 k-points (141 atoms): 7,026 s on 60 vCPUs (AMD EPYC).", "r²SCAN+rVV10 relaxation of the stack in VASP, on 2×2 k-points (141 atoms): 6,339 s on 60 vCPUs (AMD EPYC).", "r²SCAN+rVV10 energy and dipole of the stack in VASP, on 2×2 k-points (141 atoms): 3,325 s on 60 vCPUs (AMD EPYC).", "r²SCAN+rVV10 energy and dipole of the stack's lower sheet in VASP, on 2×2 k-points (84 atoms): 2,257 s on 60 vCPUs (AMD EPYC).", "r²SCAN+rVV10 energy and dipole of the stack's upper sheet in VASP, on 2×2 k-points (57 atoms): 1,617 s on 60 vCPUs (AMD EPYC)."]}